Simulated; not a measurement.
{"formula": "Sr2TeF2", "space_group": "I4/mmm", "property": "point defect", "of": {"defect": "Sr vacancy"}, "method": {"name": "HSE06 supercell at one k-point, with the atoms held where r²SCAN left them after a search in PBEsol, and corrected for its size", "program": "VASP 6.6.1, with our DFT code for the band gap and the permittivities, and pydefect 0.10.1 for the correction", "known_error": "This sort of defect wasn't checked systematically, but donors' levels deeper than 0.1 eV were 0.3 eV from measured ones on average, and anion vacancies' 0.5 eV; it binds localised holes less deeply than our study in r²SCAN, by up to 2 eV in the widest gaps."}, "notes": ["Charges from +2 to −2 were calculated, in a supercell of 60 atoms whose images lie 11.8 Å apart. There, at one mean-value k-point, away from Γ, VASP relaxed 22 defect structures with PBEsol, and then, with r²SCAN, the best at each charge that the defect held. A relaxation stops, often at its first step in the second functional, once it is predicted to gain under 4 meV more in the first or 8 meV in the second, and that gain is counted. One that runs out of steps may have up to 50 meV left. The size correction (after Kumagai and Oba) uses a static permittivity of 10.7 to 11.8 by axis.", "The remaining notes are on the crystal's structure and ground state.", "The gap in r²SCAN is typically 20 to 30% too narrow, by our tests."], "caution": "Some of these results are doubtful; see the notes after them.", "structure": {"cell": {"a": 4.161, "c": 13.18}, "sites": [["Sr", "4e", 0, 0, 0.3534], ["Te", "2a", 0, 0, 0], ["F", "4d", 0, 0.5, 0.25]], "relaxed_in": "r²SCAN", "starting_structure": "a calculated one, made by putting other elements into a structure from the Materials Project or the Crystallography Open Database and relaxing it with the learned potential PET-OMat"}, "values": {"host_band_gap_eV": 3.12, "stable_charges": null, "transition_levels": [{"charges": "0/-1", "above_valence_band_eV": null, "below_conduction_band_eV": null}, {"charges": "-1/-2", "above_valence_band_eV": null, "below_conduction_band_eV": null}]}, "ground_state": {"method": "r²SCAN", "program": "our DFT code", "energy_above_hull_meV_per_atom": 16, "magnetic_order": "none"}, "notes_on_the_results": {"notes": ["VASP then ran HSE06 on two of the defect's structures and on the perfect cell, with the atoms held. Those are the states that were stable in r²SCAN or might become so, and the hybrid hasn't tested any other charge. The valence-band top is the perfect cell's highest level, moved by r²SCAN's step from its k-point to the true top, and the gap of 3.1 eV is HSE06's by our DFT code. These values leave out spin–orbit coupling, which narrows the ground state's gap by 0.04 eV.", "As the Fermi level rises through the gap, the defect's charge seems to go from 0 to −1, then −2. (0/−1) isn't settled: at a charge of 0, a further hole may well be held like the one before it, but this method can't show by how much. (−1/−2) isn't settled: at a charge of −1, the study in r²SCAN, with self-interaction taken out, traps its hole, and the hybrid binds it less than that study does, and by under 0.6 eV if at all, on a structure from that study. It isn't known whether the defect can turn positive.", "Counting from the valence-band top, the study from r²SCAN's energies, in the same gap, has (0/−1) not settled; (−1/−2) at 0.82 eV. That study's energy at a charge of −1 isn't plain r²SCAN's, whose self-interaction tends to spread a carrier. The trapped hole's energy is taken from its orbital, as calculated in the same structure without that carrier.", "At a charge of −2, its 4 nearest F (at first 2.49 Å away) move about 0.25 Å outwards.", "With self-interaction taken out, the study in r²SCAN traps a hole 0.82 eV from the valence-band top, at a charge of −1. Methods can differ by half an eV or more on such a carrier, even on one structure.", "At a charge of 0 at least one starting structure didn't settle, or rearranged the whole cell, and is left out. At a charge of 0 or above, the vacancy's holes can bond the anions around it in many ways. So further starting structures brought those anions together, or moved one towards the empty site. The most promising new structures, if any, were also relaxed in r²SCAN, and count where it finds them clearly lower. A still lower one isn't ruled out.", "These further numbers aren't settled. A state at a charge of −1 isn't counted, since a carrier is bound less than in r²SCAN with its self-interaction taken out. If it is counted, then by HSE06's own states, at −1 and −2, (−1/−2) lies 0.40 eV above the valence-band top. The energy of so spread a hole depends on the cell. At its one k-point, the perfect crystal's highest filled level lies 0.11 eV below the valence-band top, and the hole gains up to 0.10 eV by exchange with itself.", "HSE06 often makes so wide a gap too narrow, by a few tenths of an eV or, in the widest, by over 2 eV, so levels may lie further from one edge or both than is given, and one just inside the true gap may be missed."]}, "run_times": {"this_property": ["Our DFT code, r²SCAN single point (5 atoms, 72 k-points): 5 s on 4 vCPUs (Intel Xeon).", "Our DFT code, HSE06 single point (5 atoms, 72 k-points): 7 s on 16 vCPUs (AMD EPYC).", "Our DFT code, r²SCAN single point with band energies (5 atoms, 147 k-points, bands at 4 k-points): 6 s on 4 vCPUs (Intel Xeon).", "Our DFT code, r²SCAN DFPT Γ-point phonons, permittivity and Born charges with their ground state (5 atoms, 72 k-points, 243-point k-mesh for the density and further k-points of its own for the field's response): 68 s on 4 vCPUs (Intel Xeon).", "pydefect, finite-size charge corrections, 22 runs: 2 to 3 s each on 4 vCPUs (AMD EPYC), summing to 47 s.", "Its runs, timed or not, include those on the perfect crystal, and the semilocal search for the defect's structures."]}}